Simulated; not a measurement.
{"material": "amorphous Sb₄₆As₂₁Se₃₃", "family": "infrared chalcogenide glasses", "design": {"base": "Sb", "second": "As", "second_percent": 21, "third": "Se", "third_percent": 33, "fourth": null, "fourth_percent": 0}, "nominal_atomic_percent": {"As": 21.0, "Sb": 46.0, "Se": 33.0}, "method": "A learned potential (a NEP) cooled 6 melts of about 100 atoms (starting temperature 1200 K) at 0.7 to 2.1 K/ps, under 0.3 GPa, and another, PET-MAD, annealed them. r²SCAN+rVV10 then relaxed each glass's atoms and volume at 0 K. The melts were cooled under a load, which was chosen to bring six trial glasses near their measured densities. So fast a quench leaves more disorder than a real glass has, and the composition may really crystallise or unmix. VASP then calculated the cells in r²SCAN+rVV10 at one k-point, without spin. A cell counts as relaxed if no force is over 0.15 eV/Å. A learned potential proposes how the ions follow a strain or a field, and directions in which it slides are pinned. That can leave one cell's modulus a fifth too high. The moduli are Voigt's averages, an upper bound. Neighbours are counted within 0.4 Å of the sum of their covalent radii but not across four-membered rings, and their means are over the atoms. The mean bond length averages each kind of bond's median. The formation energy is from the elements' crystals and molecules, whose runs had their own cutoff and k-meshes, with no correction. The electrons' responses are plain r²SCAN's. The spectrum is of independent electrons on a finer mesh, with the empty bands raised by HSE06's shift. Tauc's line is fitted where α is 100,000 to 400,000 per cm. The index is at 1550 nm, from that spectrum alone. The index leaves out the defects' absorption, below the Tauc gap or under 0.25 eV in r²SCAN. A nearly gapless cell's index can be a fifth from the others'.", "check_against_measurements": {"summary": "Against measurements on chalcogenide films and glasses, this method's mean error, and its root-mean-square error in a change, were: density 3% low and 4% (32 cases, and 1 with no value); Young's modulus 14% low and 20% (32 cases); index 7% high and 11% (18 cases); dielectric constant κ 4% high and 24% (8 cases, and 2 with no value); Tauc gap 22% low and 29% (27 cases). Over amorphous materials of all sorts, they were 1% high and 2% for 50 bond lengths, and 1% high and 13% for 53 coordination numbers. Between like materials the Tauc gap did no better than predicting no change. There were too few cases to judge dielectric constant κ. No formation energy or thermal conductivity was compared.", "properties": {"density": {"bar": "met", "least_change_taken_as_resolved": "10%"}, "Young's modulus": {"bar": "missed, with an error in a change of 20%, against a bar of 13% and 44% for predicting no change", "least_change_taken_as_resolved": "22%"}, "refractive index": {"bar": "missed, with an error in a change of 11%, against a bar of 3.5% and 22% for predicting no change", "least_change_taken_as_resolved": "13%"}, "mean bond length": {"bar": "missed, with an error in a change of 2.7% among films, against a bar of 2% and 22% for predicting no change", "least_change_taken_as_resolved": "4%"}, "mean coordination number": {"bar": "missed, with an error in a change of 13% (15% among films), against a bar of 10% and 69% for predicting no change", "least_change_taken_as_resolved": "17%"}}, "failed": {"Tauc gap, between like materials": "an error in a change of 29%, against a bar of 9% and 24% for predicting no change"}}, "remarks": ["Tauc's line is fitted to the cells' mean r²SCAN spectrum of independent electrons, raised by that much, where α is 100,000 to 400,000 cm⁻¹."], "density_g_per_cm3": {"mean": 5.521, "standard_error": 0.022, "cells": 6}, "youngs_modulus_gpa": {"mean": 26.268, "standard_error": 0.815, "cells": 6}, "refractive_index": {"mean": 4.639, "standard_error": 0.096, "cells": 4}, "tauc_gap_ev": {"mean": 0.63, "standard_error": 0.058, "cells": 4}, "mean_coordination": {"mean": 2.8, "standard_error": 0.024, "cells": 6}, "mean_bond_length_angstrom": {"mean": 2.689, "standard_error": 0.002, "cells": 6}, "formation_energy_ev_per_atom": {"mean": -0.03, "standard_error": 0.002, "cells": 6}, "reuss_lower_bound_on_youngs_modulus_gpa": 22.718, "neighbours": {"As": {"As": {"number": 1.27, "median_distance_angstrom": 2.486}, "Sb": {"number": 1.69, "median_distance_angstrom": 2.707}, "Se": {"number": 0.175, "median_distance_angstrom": 2.417}}, "Sb": {"As": {"number": 0.772, "median_distance_angstrom": 2.707}, "Sb": {"number": 0.964, "median_distance_angstrom": 2.926}, "Se": {"number": 1.42, "median_distance_angstrom": 2.655}}, "Se": {"As": {"number": 0.111, "median_distance_angstrom": 2.417}, "Sb": {"number": 1.98, "median_distance_angstrom": 2.655}}}, "spectrum": {"note": "Near and below the gap it includes the defect states that so fast a quench leaves.", "photon_energy_ev": [0.1, 0.6, 1.1, 1.6, 2.1, 2.6, 3.1, 3.6], "epsilon_2": [0.0, 2.203, 6.975, 13.038, 16.446, 18.114, 18.161, 16.779]}, "notes_on_the_results": {"remarks": ["1 of the 6 melts showed Bragg peaks at first, and ended amorphous only when cooled again, faster.", "Cell 2 gave no response to a field. The electrons didn't reach self-consistency.", "Cell 3 gave no response to a field. The electrons didn't reach self-consistency.", "Cell 4 gave no response to a field. Its Born charges missed their sum rule by over 0.1 e an atom, as a stalled run's can, and it is left out.", "HSE06's highest filled and lowest empty levels at Γ, which may be a defect's, lie 0.94, 0.68, 0.63, 0.73 eV apart in the cells. It puts the six levels on each side of the gap 0.28 eV further apart, on average, than r²SCAN does.", "The cells' own indices are 4.691, 4.427, 4.890, 4.555, and those cells' mean density is 5.550 g/cm³.", "These cells' mean spectrum absorbs at the index's wavelength (α is about 40,000 cm⁻¹), so that figure is the real part."]}, "run_times": ["melt and quench on a learned NEP in LAMMPS, and an anneal on PET-MAD-S 1.6, 6 runs (98 to 102 atoms): 1,358 to 1,856 s each on 4 vCPUs (AMD EPYC).", "r²SCAN+rVV10 relaxation in VASP, 6 runs (98 to 102 atoms): 456 to 1,212 s each on 16 vCPUs (AMD EPYC).", "r²SCAN response to a field in VASP, 2 runs (98 to 102 atoms): 1,421 to 4,073 s each on 16 vCPUs (Intel Xeon).", "r²SCAN+rVV10 force constants in VASP (98 atoms): 621 s on 16 vCPUs (AMD EPYC).", "r²SCAN+rVV10 elastic constants in VASP, 6 runs (98 to 102 atoms): 713 to 1,112 s each on 16 vCPUs (AMD EPYC, Intel Xeon).", "HSE06 levels in VASP, 4 runs (98 to 102 atoms): 173 to 434 s each on 16 vCPUs (AMD EPYC, Intel Xeon).", "r²SCAN optical spectrum in VASP, 4 runs (98 to 102 atoms): 353 to 496 s each on 16 vCPUs (AMD EPYC, Intel Xeon).", "r²SCAN response to a field in VASP, with no result, 2 runs: 5,598 to 15,073 s each on 16 vCPUs (AMD EPYC)."]}